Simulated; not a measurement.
{"title": "Selective deposition: a molecule's loss from a full layer of PhSH [benzenethiol] on bare TiN(100), by H₂ [hydrogen]", "notation": "A star marks what is bound to the surface. Where an atom or a bond is called the face's, it may be the layer's.", "scope": "Only a few sorts of loss were searched, and “the by-product” is whatever leaves the layer. The co-reactant has to react within the layer. Any that splits elsewhere on the metal and diffuses in is left out. No other isomer of what leaves was searched.", "series": [{"series": "Selective deposition: a molecule's loss from a layer of PhSH [benzenethiol] on each surface, by H₂ [hydrogen]", "what_changes": "the surface"}, {"series": "Selective deposition: a molecule's loss from a layer of each inhibitor on bare TiN(100), by H₂ [hydrogen]", "what_changes": "the inhibitor"}, {"series": "Selective deposition: a molecule's loss from a layer of PhSH [benzenethiol] on bare TiN(100), by each co-reactant", "what_changes": "the co-reactant"}], "method": {"slab": "The slab was cut from the bulk crystal, with 4 atomic layers. The lowest 2 are held at the bulk's places. Its pattern was then repeated in a wider cell. It carries a layer of C₆H₅S from PhSH, held by S–Ti bonds (PhSH → C₆H₅S* + ½ H₂), with 5 in the cell, or 2.8 per nm². Learned potentials proposed that packing, and it's full by our own criterion. For each sort of loss up to three molecules were tried, from the half that the potential finds better held (or the nearest pairs, for a disulfide), and the easiest is given. A weaker one may go sooner, and the last ones later. For this record DFT relaxed all but the 80 held atoms of the slab's 220 (Ti₈₀C₃₀H₂₅N₈₀S₅), in a periodic cell of 13.36 by 13.36 Å at 90° (1.78 nm²) that is 30 Å high.", "dft": "Plane-wave PAW DFT, with a cutoff of 510 eV (around which the plane waves fade out), a 2×2 mesh of k-points shifted from Γ by 0.5 and 0.5 of a step, Gaussian smearing of 0.2 eV and a dipole correction. Each gas is one molecule in a box, at the same cutoff. Structures were converged on r²SCAN+rVV10's own forces, to 0.03 eV/Å unless a doubt says otherwise, by our optimiser, in which a learned potential only chooses the next point. Each energy is then a single point with a search for lower electronic states, magnetic ones included. The values in optB88-vdW, rev-vdW-DF2 and RPBE are such single points on r²SCAN+rVV10's structures, and not those methods' own minima or saddles. RPBE has no dispersion term, so can put a state that dispersion binds, as it does a large adsorbed molecule, far too high.", "search_for_poses": "The bound state is the lowest unreacted one that the searches for reactions met, so only places near the reacting sites were tried.", "search_for_reactions": "The sorts of reaction were chosen by rule, from the molecule's groups and the face's sites. Each was searched with the potential PET-MAD (PET-MAD-S 1.6, learned from r²SCAN without spin), with D3(BJ) added, from many docked starts at a few sites of each kind, by climbing from half-made bonds and by driving them. DFT followed the likeliest paths of the likeliest sorts, going by their tops and by how firmly their products are held. A product is its own path's, and a lower one may lie at another site. A saddle has a negative curvature in DFT, and was followed down on both sides. No barrier was searched for between the gas, the bound state and a path's own start. A lower path, or another reaction altogether, may exist.", "warnings": "The optimiser's points go through the program's interface for dynamics, which can warn of a trajectory's energy whenever the search jumps to an unrelated structure. A real change of electronic state at a given structure shows against its single point, and is then listed as a doubt.", "states": "All of these are r²SCAN+rVV10's, unless a key names another method. An atom's number is its place in the cell, and a bonded neighbour is any atom within about 1.3 times the sum of the covalent radii, which at a saddle can be a mere contact. Energies count from the surface before the step, with any arriving gas far away. An imaginary wavenumber is from DFT's curvature along a direction that the optimiser's model gave, so its size is a lower limit. Where a molecule has no bound empty level, its LUMO is a state of its box. A d band's centre is taken from 10 eV below the Fermi level to 5 eV above. The dipole is the whole cell's, and is positive where its positive end is on top. Lists of vibrations hold the other atoms still, and so can give a smaller imaginary one. Positions are those of the molecule and the atoms that hold it, with the vacuum along +z."}, "known_errors": ["This method's transition states missed our check against measurements: r²SCAN+rVV10 put 18 of 19, mostly of small molecules on silicon and metals, lower against the gas than experiments do, and was off by 0.38 eV on average (76% of their mean size, or 3.7 decades in a rate at 250 °C), and rev-vdW-DF2 by 0.30 eV (59%). A second check judged r²SCAN+rVV10's mean errors by pass marks that we fixed beforehand. Its measurements are mostly of small molecules, and its desorptions mostly of weakly bound ones, near 200 K. The 55 free-energy barriers to desorption from metals were 22% off, mostly too high, which passes, but is no better than guessing one value for all (rev-vdW-DF2 was 30% off, mostly too low, and misses). Without Au and Ag r²SCAN+rVV10's error is 32%, which would miss. The 31 on bare oxides and graphite were 18% off, which passes (rev-vdW-DF2 was 29% off, and misses). The 20 prefactors of desorption were 1.5 decades off, mostly too high, which only just passes, but is no better than guessing one value for all. The 16 free-energy barriers to a first reaction on metals were 26% off, mostly too low, which misses (rev-vdW-DF2 was 26% off, mostly too low, and misses). The 14 free-energy barriers to a layer's decomposition on metals were 51% off, mostly too high, which misses, and is no better than guessing one value for all (rev-vdW-DF2 was 50% off, and misses). The worst was four times too high, in a perfect layer that left its fragments no free site, and 3 more layers gave no value. The 10 chances that a precursor reacts at a collision were 4.2 decades off, too high in 8, which misses, and is no better than guessing one value for all (rev-vdW-DF2 was 4.0 decades off, too high in 8, and misses). About half of those references are our estimates from the dose that saturates a face, whereas the calculation is for its best site. The 12 chances that H₂ or CH₄ reacts at a collision with a metal were 1.6 decades off, too high in 12, which passes (rev-vdW-DF2 was 1.0 decades off, too high in 10, and passes). The 43 full layers' densities were 27% off, which misses. On metals the outcome was right for 42 of 43 molecules that react on heating, and 18 of 27 that leave whole, which misses. Another 5 of its slowest cases hadn't ended. No rate was checked for a precursor of Mo, Ru or Hf, on a native oxide, or for any precursor on a layer.", "Outside the rates, energies are electronic ones, extrapolated to no smearing, with no zero-point, thermal or entropy terms and no spin–orbit coupling. They hold for this slab and coverage, and the slab's size wasn't varied for this case.", "The layer is one small, perfect patch, and its neighbours' rearranging adds noise to every energy. A molecule beside a gap, a step or an earlier loss may go much sooner. One that has made further bonds to the face or to its neighbours, which this layer leaves out, may go much later.", "These are calculated steps on ideal slabs, and no forecast of whether or where a film grows, even where the methods agree. A rule that we built on such steps called 22 of 50 published cases of selective deposition rightly (44%), where always saying “no selectivity” gets 25."], "doubts": ["Some of these results are doubtful; see the notes after them."], "binding": {"value": {"quantity": "adsorption energy, which is negative where it binds. With its sign turned it's the barrier to desorption, if none lies in the way of adsorption", "eV": {"r²SCAN+rVV10": -0.19, "optB88-vdW": -0.16, "rev-vdW-DF2": -0.14, "RPBE": 0.08}, "agreement": "The slab's 3 methods with dispersion agree on the sign, and span 0.05 eV, or 26% of r²SCAN+rVV10's value. RPBE, without dispersion, has the opposite sign to r²SCAN+rVV10."}, "held_by": "no bond or hydrogen bond, going by distances", "shortest_distances_Å": {"its H to the face's Ti": 2.14}, "states": {"the surface alone": {"bonded_neighbours_Å": {"Ti128": "N108 1.99, N147 2.10, N158 2.11, N146 2.11, N159 2.11"}, "bader_charges_e": {"Ti128": 1.86}, "work_function_eV": 3.99, "d_band_centres_from_the_fermi_level_eV": {"Ti128": 0.59}, "dipole_e_Å": -1.47}, "the free molecule": {"bonded_neighbours_Å": {"H221": "H222 0.74", "H222": "H221 0.74"}, "bader_charges_e": {"H221": 0.0, "H222": 0.0}, "homo_lumo_gap_eV": {"r²SCAN+rVV10": 10.91}}, "the bound molecule": {"bonded_neighbours_Å": {"Ti128": "N108 2.03, N158 2.11, N147 2.11, N146 2.12, N159 2.12, H222 2.14", "H221": "H222 0.76", "H222": "H221 0.76, Ti128 2.14"}, "bader_charges_e": {"Ti128": 1.85, "H221": 0.01, "H222": -0.02, "sum over the atoms from the gas": -0.02}, "work_function_eV": 3.97, "dipole_e_Å": -1.45}}, "vibrations": {"method": "r²SCAN+rVV10, harmonic, with imaginary wavenumbers written as negative", "moving_atoms": "H2", "zero_point_energy_less_the_reactants_eV": 0.14, "wavenumbers_per_cm": [4076, 958, 601, 411, 344, 334]}, "positions_Å": "N108 13.36 6.69 10.23; Ti128 13.35 6.69 12.27; N146 12.70 4.67 12.33; N147 15.35 6.02 12.33; N158 11.35 7.36 12.37; N159 14.03 8.69 12.39; H221 13.60 6.98 14.40; H222 13.06 6.44 14.37"}, "reactions": [{"sort": "the group's replacement by the co-reactant", "equation": "C₆H₅S* + H₂ → PhSH + H*", "reacting_bonds": {"where_the_path's_search_began": "at a Ti atom bonded to five N and one S, for the second molecule that was tried", "bonds_to_form": ["H222–S173"], "bonds_to_break": ["H221–H222"], "pairs_that_the_search_drew_together": ["H221–Ti140"], "bonds_free_to_break_or_stay": ["S173–Ti140"]}, "outcome": "One saddle was found on the path.", "doubts": ["Some of these results are doubtful; see the notes after them."], "values": [{"quantity": "barrier, from the bound molecule to the highest saddle", "eV": {"r²SCAN+rVV10": 1.01, "optB88-vdW": 1.01, "rev-vdW-DF2": 0.93, "RPBE": 0.85}, "agreement": "The slab's 3 methods with dispersion span 0.08 eV, or 8% of r²SCAN+rVV10's value."}, {"quantity": "energy of the highest saddle, from the reactants apart", "eV": {"r²SCAN+rVV10": 0.82, "optB88-vdW": 0.85, "rev-vdW-DF2": 0.79, "RPBE": 0.93}, "agreement": "The slab's 3 methods with dispersion agree on the sign, and span 0.06 eV, or 7% of r²SCAN+rVV10's value. RPBE, without dispersion, has the same sign as r²SCAN+rVV10."}, {"quantity": "reaction energy with all the products on the surface, from the reactants apart", "eV": {"r²SCAN+rVV10": 0.7, "optB88-vdW": 0.73, "rev-vdW-DF2": 0.7, "RPBE": 0.88}, "agreement": "The slab's 3 methods with dispersion agree on the sign, and span 0.03 eV, or 4% of r²SCAN+rVV10's value. RPBE, without dispersion, has the same sign as r²SCAN+rVV10."}, {"quantity": "reaction energy with the by-product in the gas, from the reactants apart", "eV": {"r²SCAN+rVV10": 2.27, "optB88-vdW": 2.34, "rev-vdW-DF2": 2.08, "RPBE": 0.54}, "agreement": "The slab's 3 methods with dispersion agree on the sign, and span 0.26 eV, or 11% of r²SCAN+rVV10's value. RPBE, without dispersion, has the same sign as r²SCAN+rVV10."}, {"quantity": "desorption energy of the by-product, which includes the surface's relaxation afterwards, with no barrier searched for", "eV": {"r²SCAN+rVV10": 1.56, "optB88-vdW": 1.61, "rev-vdW-DF2": 1.38, "RPBE": -0.34}, "agreement": "The slab's 3 methods with dispersion agree on the sign, and span 0.23 eV, or 15% of r²SCAN+rVV10's value. RPBE, without dispersion, has the opposite sign to r²SCAN+rVV10."}], "states": [{"state": "the path's start", "is": "a minimum", "energy_eV": -0.06, "lengths_Å": {"H222–S173": 2.58, "H221–H222": 0.76, "H221–Ti140": 3.82, "S173–Ti140": 2.48}, "other_bonds_since_the_reactants": "Ti138–S161 formed"}, {"state": "the saddle", "is": "a saddle", "energy_eV": 0.82, "lengths_Å": {"H222–S173": 1.45, "H221–H222": 1.42, "H221–Ti140": 3.34, "S173–Ti140": 2.63}, "angles_deg": {"H221–H222–S173": 149, "Ti140–S173–H222": 84}, "imaginary_wavenumber_per_cm": 644, "bonded_neighbours_Å": {"Ti140": "N120 2.07, N142 2.10, N158 2.11, N145 2.13, N146 2.13, S173 2.63", "S173": "H222 1.45, C174 1.78, Ti140 2.63", "H221": "Ti128 1.86", "H222": "S173 1.45"}, "bader_charges_e": {"Ti140": 1.87, "S173": -0.2, "H221": -0.5, "H222": 0.18}, "work_function_eV": 3.79, "dipole_e_Å": -1.27, "other_bonds_since_the_reactants": "Ti128–H221 and Ti138–S161 formed"}, {"state": "the path's end", "is": "a minimum", "energy_eV": 0.7, "lengths_Å": {"H222–S173": 1.35, "H221–H222": 2.43, "H221–Ti140": 3.49, "S173–Ti140": 2.68}, "bonded_neighbours_Å": {"Ti140": "N120 2.07, N158 2.11, N146 2.12, N142 2.12, N145 2.13, S173 2.68", "S173": "H222 1.35, C174 1.77, Ti140 2.68", "H221": "Ti128 1.77", "H222": "S173 1.35"}, "bader_charges_e": {"Ti140": 1.86, "S173": 0.03, "H221": -0.53, "H222": 0.02}, "work_function_eV": 3.74, "dipole_e_Å": -1.22, "other_bonds_since_the_reactants": "Ti128–H221 and Ti138–S161 formed"}, {"state": "the surface after the step", "is": "a minimum", "lengths_Å": {"H221–Ti140": 3.52}, "bonded_neighbours_Å": {"Ti140": "N120 2.00, N146 2.11, N158 2.11, N142 2.11, N145 2.12", "H221": "Ti128 1.76"}, "bader_charges_e": {"Ti140": 1.85, "H221": -0.51}, "work_function_eV": 3.91, "dipole_e_Å": -1.39, "other_bonds_since_the_reactants": "Ti128–H221 and Ti138–S161 formed"}, {"state": "the leaving gas", "is": "a molecule of C₆H₆S", "lengths_Å": {"H222–S173": 1.34}, "bonded_neighbours_Å": {"S173": "H222 1.34, C174 1.76", "H222": "S173 1.34"}, "bader_charges_e": {"S173": 0.1, "H222": -0.04}, "homo_lumo_gap_eV": {"r²SCAN+rVV10": 4.36}}], "vibrations_at_its_top": {"method": "r²SCAN+rVV10, harmonic, with imaginary wavenumbers written as negative", "moving_atoms": "C6H7S", "zero_point_energy_less_the_reactants_eV": 0.05, "wavenumbers_per_cm": [3199, 3183, 3171, 3163, 3074, 1798, 1605, 1600, 1495, 1462, 1354, 1326, 1216, 1194, 1178, 1092, 1088, 1044, 1016, 1008, 988, 922, 898, 859, 779, 746, 721, 700, 628, 623, 484, 423, 415, 297, 213, 161, 127, 112, 74, 63, 39, -640]}, "positions_Å": {"the saddle": "N120 10.69 5.35 10.23; Ti128 13.35 6.66 12.41; Ti140 10.66 5.36 12.31; N142 8.67 6.03 12.34; N145 10.02 3.33 12.36; N146 12.68 4.66 12.34; N158 11.35 7.37 12.34; S173 10.53 5.84 14.89; C174 9.91 4.30 15.50; C175 10.65 3.38 16.23; C176 10.09 2.15 16.58; C177 8.78 1.85 16.23; C178 8.01 2.80 15.58; C179 8.57 4.01 15.20; H180 11.66 3.61 16.54; H181 10.69 1.43 17.12; H182 8.35 0.88 16.49; H183 6.97 2.60 15.35; H184 7.95 4.77 14.73; H221 13.16 6.43 14.25; H222 11.98 5.86 14.80", "the surface after the step": "N120 10.69 5.34 10.24; Ti128 13.34 6.67 12.43; Ti140 10.68 5.35 12.24; N142 8.69 6.02 12.39; N145 10.02 3.34 12.38; N146 12.67 4.67 12.34; N158 11.34 7.35 12.36; H221 13.33 6.59 14.19"}, "notes_on_the_results": {"doubts": ["By the surface after the step, Ti138–S161 formed too. The energies include that."]}}], "rates": {"about": "Rates are by transition-state theory, from each named method's energies on r²SCAN+rVV10's structures, with a value for each temperature. The spread is the range of the methods' logarithms. rev-vdW-DF2 and optB88-vdW are close kin, so their agreement shows little. Gases are ideal, with their translation, rigid rotation, symmetry number and spin. Calculated vibrations are r²SCAN+rVV10's harmonic ones, of the whole molecule and of the surface's light atoms that it engages. A small imaginary one counts as real, and any under 50 cm⁻¹ is raised to that. Every site is taken to cover 0.2 nm², to match the calculated one, to ignore its neighbours and to trap each molecule that strikes it while it's empty. Desorption follows from that by detailed balance. “At once” marks a constant over kT/h, about 10¹³ s⁻¹, where this theory fails and no spread is given. A reaction's rate is how fast an unreacted site is converted for good, if that were its only reaction. A layer's group that leaves as a molecule counts as lost only once it's in the gas. The rate includes the wait for a molecule, so it can't exceed the collisions, and methods that all reach that limit may still differ on the barrier. Tunnelling, other conformers and a weakly bound molecule's free gliding are left out, so the spread isn't the whole error. These are single steps on an ideal face, and not rates of growth.", "celsius": [150, 250, 350, 450], "gas_pressure_Pa": 10, "log10_collisions_with_a_site_per_second": [5.3, 5.2, 5.2, 5.1], "the_whole_molecule": {"vibrations": "calculated", "entropy_of_adsorption_J_per_mol_K_at_250_C_and_1_bar": -113, "desorption": {"log10_rate_constant_per_second": {"r²SCAN+rVV10": ["at once", "at once", "at once", "at once"], "rev-vdW-DF2": ["at once", "at once", "at once", "at once"], "optB88-vdW": ["at once", "at once", "at once", "at once"]}}, "log10_share_of_sites_taken_if_it_did_not_react": {"r²SCAN+rVV10": [-8.8, -9.0, -9.1, -9.2], "rev-vdW-DF2": [-9.3, -9.4, -9.5, -9.6], "optB88-vdW": [-9.1, -9.2, -9.3, -9.4], "spread": [0.5, 0.4, 0.4, 0.4]}}, "reactions": [{"equation": "C₆H₅S* + H₂ → PhSH + H*", "vibrations": "calculated", "over_its_transition_state_from_the_bound_molecule": {"log10_prefactor_per_second_at_250_C": 12.7, "arrhenius_activation_energy_eV_at_250_C": {"r²SCAN+rVV10": 0.91, "rev-vdW-DF2": 0.83, "optB88-vdW": 0.91}, "log10_rate_constant_per_second": {"r²SCAN+rVV10": [1.8, 3.9, 5.3, 6.3], "rev-vdW-DF2": [2.7, 4.6, 5.9, 6.9], "optB88-vdW": [1.8, 3.9, 5.3, 6.3], "spread": [0.9, 0.7, 0.6, 0.6]}}, "log10_reverse_rate_constant_per_second": {"r²SCAN+rVV10": [12.2, 12.3, 12.4, 12.5], "rev-vdW-DF2": [12.5, 12.6, 12.6, 12.7], "optB88-vdW": [12.1, 12.3, 12.4, 12.4], "spread": [0.4, 0.3, 0.2, 0.3]}, "desorption_of_its_by_product": {"log10_prefactor_per_second_at_250_C": 18.0, "arrhenius_activation_energy_eV_at_250_C": {"r²SCAN+rVV10": 1.46, "rev-vdW-DF2": 1.27, "optB88-vdW": 1.5}, "log10_rate_constant_per_second": {"r²SCAN+rVV10": [0.6, 4.0, 6.2, 7.8], "rev-vdW-DF2": [2.9, 5.8, 7.7, 9.1], "optB88-vdW": [0.1, 3.6, 5.9, 7.5], "spread": [2.8, 2.2, 1.8, 1.6]}}, "log10_chance_that_a_colliding_molecule_reacts_before_it_leaves": {"r²SCAN+rVV10": [-23.7, -18.6, -15.2, -12.7], "rev-vdW-DF2": [-21.5, -16.8, -13.7, -11.4], "optB88-vdW": [-24.6, -19.3, -15.7, -13.2], "spread": [3.1, 2.5, 2.0, 1.8]}, "log10_rate_per_site_per_second": {"r²SCAN+rVV10": [-18.5, -13.4, -10.0, -7.6], "rev-vdW-DF2": [-16.3, -11.6, -8.5, -6.3], "optB88-vdW": [-19.3, -14.1, -10.6, -8.0], "spread": [3.0, 2.5, 2.1, 1.7]}}]}, "notes_on_the_results": {"doubts": ["The layer is crowded, in that its weakest molecule gains 0.7 eV less than a lone one in r²SCAN+rVV10. Any one molecule's loss can relieve that, so a fast loss may only thin the layer."]}, "run_times": ["r²SCAN+rVV10 relaxation, with the learned potential PET-MAD choosing the steps, 6 runs (209 to 222 atoms): 263 to 1,017 s each on 16 vCPUs (AMD EPYC, Intel Xeon).", "r²SCAN+rVV10 single point, with a search for lower electronic states, 8 runs (220 to 222 atoms): 1,610 to 7,909 s each on 16 vCPUs (Intel Xeon).", "r²SCAN+rVV10 relaxation of a molecule in the DFT code, with the learned potential PET-MAD choosing the steps, 2 runs (2 to 13 atoms): 15 to 29 s each on 8 vCPUs (AMD EPYC).", "r²SCAN+rVV10 single point of a molecule in the DFT code, with a search for lower electronic states, 2 runs (2 to 13 atoms): 15 to 34 s each on 8 vCPUs (AMD EPYC).", "search for the step's paths with the learned potential PET-MAD and D3(BJ) (222 atoms): 8,340 s on 32 vCPUs (AMD EPYC).", "r²SCAN+rVV10 search for saddles and their ends in the DFT code, with the learned potential PET-MAD choosing the steps (222 atoms): 6,928 s on 16 vCPUs (AMD EPYC).", "a run of the DFT code that needed more memory (209 atoms): 1,389 s on 16 vCPUs (AMD EPYC).", "r²SCAN+rVV10 single point, with a search for lower electronic states (209 atoms): 738 s on 32 vCPUs (Intel Xeon).", "anneals by molecular dynamics, and relaxations with a learned potential, and not DFT (209 atoms): 64 s on one shared H100.", "rev-vdW-DF2 single point of a molecule in the DFT code, with a search for lower electronic states, 2 runs (2 to 13 atoms): 9 to 26 s each on 8 vCPUs (AMD EPYC).", "optB88-vdW single point of a molecule in the DFT code, with a search for lower electronic states, 2 runs (2 to 13 atoms): 10 to 25 s each on 8 vCPUs (AMD EPYC).", "RPBE single point of a molecule in the DFT code, with a search for lower electronic states, 2 runs (2 to 13 atoms): 5 to 15 s each on 8 vCPUs (AMD EPYC).", "rev-vdW-DF2 single point, with a search for lower electronic states (220 atoms): 1,139 s on 16 vCPUs (Intel Xeon).", "optB88-vdW single point, with a search for lower electronic states (220 atoms): 1,265 s on 16 vCPUs (Intel Xeon).", "RPBE single point, with a search for lower electronic states (220 atoms): 1,574 s on 16 vCPUs (Intel Xeon).", "rev-vdW-DF2 single points on 4 structures in the DFT code, with a search for lower electronic states (222 atoms): 3,007 s on 16 vCPUs (Intel Xeon).", "optB88-vdW single points on 4 structures in the DFT code, with a search for lower electronic states (222 atoms): 10,493 s on 16 vCPUs (Intel Xeon).", "RPBE single points on 4 structures in the DFT code, with a search for lower electronic states (222 atoms): 2,304 s on 16 vCPUs (AMD EPYC).", "r²SCAN+rVV10 force constants by finite differences in the DFT code, 5 runs (209 to 222 atoms): 723 to 20,541 s each on 16 vCPUs (Intel Xeon).", "r²SCAN+rVV10 force constants by finite differences in the DFT code, 2 runs (2 to 13 atoms): 29 to 697 s each on 8 vCPUs (AMD EPYC, Intel Xeon)."]}